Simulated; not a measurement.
{"formula": "ScPd5", "space_group": "P-62m", "property": "orbital make-up of the electronic states", "method": {"name": "r²SCAN, with Löwdin's projections of the states", "program": "our DFT code", "known_error": "In our tests on 61 crystals, our DFT code and VASP agreed within 0.05 eV on a centre and 1 point on a share nine times in ten, but another choice of orbitals often changes a share by 10 to 60% of itself, and typically moves a centre by 0.1 eV, or by 0.3 for an early metal's d and 0.7 for a metal's p."}, "notes": ["Our DFT code projects the states on free atoms' orbitals, made orthogonal by Löwdin's method, and our own script averages over energy, so counts and shares are approximate.", "A shell's centre is the mean energy of the middle 80% of its filled states, over all its element's atoms, and its marks are the means around their 10% and 90% points. Its count includes its share of the bonds, so a formally empty shell has one too.", "Energies are from the Fermi level, and states are counted down to −12 eV, or −17 for Sc 3d. A shell may have gaps between its marks, so its centre is a mean and needn't be a level. Weight in a distant band can pull a mark far out, and the centre too.", "Densities of states are of both spins, and are converged to about 5%, except beside narrow peaks and in dips. Those at the Fermi level are averaged over about 0.1 eV, so beside a steep edge they take in its tail.", "The rest of the states lies in shells that aren't named, such as most elements' outer s, or in no orbital, as between the atoms. Most metals' empty p shells aren't projected on, so their neighbours' counts and shares take in part of that weight.", "The d shell of Sc is wide enough to take in part of the neighbours' states, so its weight in the filled states and at the Fermi level can be too high."], "structure": {"cell": {"a": 4.871, "c": 4.525}, "sites": [["Sc", "1a", 0, 0, 0], ["Pd", "2c", "1/3", "2/3", 0], ["Pd", "3g", 0.3407, 0, 0.5]], "relaxed_in": "r²SCAN", "starting_structure": "a calculated one from the Open Quantum Materials Database"}, "values": {"filled_shells": {"Sc 3d": {"electrons_per_atom": 1.6, "centre_eV": -2.66, "lower_mark_eV": -4.6, "upper_mark_eV": -0.9}, "Pd 4d": {"electrons_per_atom": 9.4, "centre_eV": -2.64, "lower_mark_eV": -4.5, "upper_mark_eV": -0.7}}, "states_at_the_fermi_level_per_eV_per_atom": 0.39, "mean_states_per_eV_per_atom_in_ranges_from_the_fermi_level": {"−1.5 to 0 eV": 1.41, "−0.3 to 0 eV": 0.72, "0 to 0.3 eV": 0.36, "0 to 1.5 eV": 0.41}, "shares_at_the_fermi_level_percent": {"Pd 4d": 65, "Sc 3d": 7, "the rest": 27}, "states_at_the_fermi_level_per_eV_per_atom_of_its_element": {"Sc 3d": 0.17, "Pd 4d": 0.31}}, "ground_state": {"method": "r²SCAN", "program": "our DFT code", "energy_above_hull_meV_per_atom": 19, "magnetic_order": "none"}, "notes_on_the_results": {"notes": ["Within 1.5 eV of the Fermi level the density of states, per eV and atom and averaged over about 0.1 eV, is highest (1.94) at −1.20 eV. Within 1.5 eV of the Fermi level it is lowest (0.26) at +0.40 eV.", "The remaining notes are on the crystal's structure and ground state.", "The crystal lies 19 meV per atom above another structure of this formula, one from OQMD in space group Cmmm."]}, "run_times": {"this_property": ["Our DFT code, r²SCAN single point with density of states (6 atoms, 648 k-points, 3,840-point k-mesh for the density of states): 47 s on 4 vCPUs (AMD EPYC)."]}}